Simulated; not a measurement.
{"formula": "AuV2O6", "space_group": "C2/c", "property": "altermagnetism and spin splitting", "method": {"name": "r²SCAN+U (U = 1 eV on V)", "program": "dft", "known_error": "Its classing of a given order agreed with a second analysis for all 137 antiferromagnets in our tests, so it is as sure as the calculated order and structure."}, "notes": ["These values belong to the calculated collinear order, which may well not be the real one, and another order would have others.", "The values leave out spin–orbit coupling.", "The remaining notes are on the crystal's structure and ground state.", "r²SCAN+U can choose the wrong magnetic order, or give one to a crystal that really has none."], "caution": "The crystal's structure or ground state is in some doubt; see the notes after the results.", "values": {"is_altermagnet": false, "largest_spin_moment_within_a_sphere_μB": 0.33}, "structure": {"cell": {"a": 12.216, "b": 8.086, "c": 5.919, "beta": 117.43}, "sites": [["Au", "4e", 0, 0.1793, 0.25], ["V", "8f", 0.2246, 0.3964, 0.2287], ["O", "8f", 0.1248, 0.1444, 0.6274], ["O", "8f", 0.1531, 0.2121, 0.1857], ["O", "8f", 0.178, 0.4865, 0.923]], "relaxed_in": "r²SCAN+U (U = 1 eV on V)", "starting_structure": "a calculated one from the Alexandria database"}, "ground_state": {"method": "r²SCAN+U", "program": "dft", "energy_above_hull_meV_per_atom": 93, "magnetic_order": "antiferromagnetic"}, "notes_on_the_results": {"notes": ["In the calculated order, spins are parallel out to 4.14 Å, and opposed in all of the Au–Au pairs at 5.54 Å and in none at 5.92 Å. The real crystal's pattern can be another.", "It isn't an altermagnet, since a translation takes one spin's atoms to the other's, which makes the two spins' bands the same at every k-point. None of the orders that were searched is one.", "The remaining notes are on the crystal's structure and ground state.", "Another structure of this formula, one built by analogy with a form of CuV₂O₆, in space group P-1, lies 41 meV per atom below the crystal.", "The ground state's band edges weren't searched for again with spin–orbit coupling, so its gap with that may be too wide.", "The crystal has moments on Au, which has no U, and in our tests on such compounds the gap in r²SCAN+U was typically a third of HSE06's."]}}